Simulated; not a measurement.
{"material": "TiSi₂ on 4H-SiC(000-1)", "family": "contacts to silicon carbide", "design": {"semiconductor": "4H-SiC", "face": "(000-1)", "contact": "TiSi2"}, "name": "TiSi₂ on 4H-SiC(000-1)", "semiconductor": "4H-SiC", "semiconductor_face": "(000-1)", "contact": "TiSi2", "contact_structure": "C54", "contact_space_group": "Fddd", "spin": "none, so any magnetic order is left out", "terminating_element": null, "segregated_element": null, "method": "Periodic cells of alternating semiconductor and contact, each with two interfaces and its own orientation of the contact, which takes the strain. The learned potential PET-MAD chose each cell's endings and arrangement. Our DFT code then relaxed all but the semiconductor's middle in r²SCAN (PAW, 480 eV). A barrier joins r²SCAN's Fermi level to the bulk's HSE06 band edges through the electrostatic potential in that middle, with spin–orbit coupling in the valence edge. It is the named face's, and the interface energy is the mean of that face's and the opposite one's. The interface energy is against the bulk semiconductor and the strained contact, whose strain energy is the learned potential's, at the chemical potentials given, and against the pure element for any added atoms. A relaxation has settled once its forces are under 0.12 eV/Å and the next step promises under 0.03 eV, or once they are under 0.35 eV/Å and two steps have gained under 0.03 eV.", "check_against_measurements": {"summary": "This method failed its comparison with measurements on such contacts. Against 8 published barriers of cleanly laid or reacted contacts on bare 6H-SiC, it was 0.39 eV off (root mean square), and 0.18 eV too high on average. Seven more, on oxygen-covered 3C-SiC, were 0.71 eV too low. Over all 15, the difference between two contacts was 0.51 eV off, which is worse than the 0.41 eV of predicting none, and had the right sign in only 12 of 23 pairs that differ by 0.2 eV or more. Most compounds, and interface energies, are unchecked. The calculated gaps are 0.11 to 0.14 eV under the measured ones in Hara's thesis (Kyoto University). So these values are this method's, and aren't known to be a real contact's.", "properties": {}}, "notes": ["on this polar face the barrier is rough, as the potential's slope in the semiconductor's middle is followed in a straight line to the face", "every interface is clean and at 0 K; the search lets the outer 3 to 4 Å of each crystal mix, which for a reactive metal can take up most or all of the contact, as that may be only 11 Å thick", "the search is short and can miss the lowest arrangement, and the barriers have no image lowering or band bending", "the k-mesh is shifted to leave out the zone's centre, so states at a band's very edge aren't sampled; a negative barrier means that the Fermi level lies in the band, and its size is rough", "VASP supplied the band edges' small steps from the k-mesh to the true extrema, and the spin–orbit shift", "the search could add or remove outer atoms, so the element that meets the contact needn't be the one that usually ends this face"], "electron_barrier_eV": 1.65, "hole_barrier_eV": 1.48, "hse06_band_gap_eV": 3.14, "interface_energy_J_per_m2": 2.37, "values_are": "means over the cells", "cells_without_a_result": 0, "barrier_standard_error_eV": 0.4, "barrier_standard_error_is": "from these cells' scatter", "chemical_potentials_against_the_elements_eV": {"Si": -0.36, "C": -0.36, "Ti": -0.87}, "cells": [{"contact_face": "(001)", "contact_strains_percent": [-1.1, -1.7], "area_angstrom2": 57.4, "formula": "C64Si109Ti24", "electron_barrier_eV": 2.06, "hole_barrier_eV": 1.08, "interface_energy_J_per_m2": 2.26, "rough_electron_barrier_at_the_opposite_face_eV": 1.48, "k_mesh": [4, 4, 1], "largest_force_eV_per_angstrom": 0.066, "relaxation_settled": true, "thickest_mixed_layer_angstrom": 0.0, "contact_atoms": 70, "contact_atoms_over_3.6_angstrom_from_the_semiconductors": 52, "structure_from_the_learned_potential": {"lattice_angstrom": [[6.152, 5.327, 0.0], [-7.689, 2.664, 0.0], [0.098, 1.922, 40.285]], "species": ["Ti", "Ti", "Si", "Si", "Si", "Si", "Si", "Si", "Ti", "Si", "Si", "Ti", "Ti", "Si", "Si", "Ti", "Si", "Ti", "C", "Si", "Si", "Si", "Si", "Si", "Si", "Si", "C", "C", "C", "C", "C", "C", "C", "Si", "Si", "Si", "Si", "Si", "Si", "Si", "C", "C", "C", "C", "C", "C", "C", "Si", "Si", "Si", "Si", "Si", "Si", "Si", "C", "C", "C", "C", "C", "C", "C", "Si", "Si", "Si", "Si", "Si", "Si", "Si", "C", "C", "C", "C", "C", "C", "C", "Si", "Si", "Si", "Si", "Si", "Si", "Si", "C", "C", "C", "C", "C", "C", "C", "Si", "Si", "Si", "Si", "Si", "Si", "Si", "C", "C", "C", "C", "C", "C", "C", "Si", "Si", "Si", "Si", "Si", "Si", "Si", "C", "C", "C", "C", "C", "C", "C", "Si", "Si", "Si", "Si", "Si", "Si", "Si", "C", "C", "C", "C", "C", "C", "C", "Si", "Si", "Si", "Si", "Si", "Si", "Si", "C", "C", "C", "C", "C", "C", "C", "Si", "Si", "Si", "Si", "Ti", "Si", "Ti", "Ti", "Ti", "Si", "Ti", "Si", "Si", "Si", "Si", "Si", "Ti", "Ti", "Ti", "Si", "Si", "Si", "Si", "Si", "Si", "Ti", "Ti", "Ti", "Si", "Si", "Si", "Si", "Si", "Si", "Ti", "Ti", "Ti", "Si", "Si", "Si", "Si", "Si", "Si", "Ti", "Ti", "Ti", "Si", "Si", "Si", "Si", "Si", "Si"], "cartesian_positions_angstrom": [[-3.654, 3.036, -15.203], [5.549, 4.851, -15.168], [-1.668, 4.816, -15.164], [-4.161, 5.694, -15.148], [1.381, 1.278, -15.127], [-1.132, 2.144, -15.069], [2.981, 5.724, -15.067], [0.545, 6.615, -15.065], [0.926, 3.941, -15.028], [-1.698, 6.201, -13.152], [-4.067, 4.23, -13.107], [-1.352, 3.603, -12.948], [3.301, 4.222, -12.915], [1.203, 2.578, -12.861], [-0.85, 0.857, -12.86], [-6.088, 2.66, -12.874], [0.649, 5.371, -12.76], [-3.371, 1.647, -12.729], [-2.916, 5.285, -12.149], [1.519, 2.695, -10.44], [6.129, 5.334, -10.439], [-1.596, 2.651, -10.415], [3.085, 5.378, -10.413], [-4.594, 2.646, -10.405], [0.034, 5.31, -10.389], [-3.043, 5.31, -10.341], [-6.154, 3.563, -9.85], [3.08, 3.562, -9.817], [-0.02, 3.537, -9.772], [-1.513, 6.221, -9.775], [-1.53, 0.894, -9.746], [1.546, 6.211, -9.729], [-3.098, 3.556, -9.708], [-6.152, 3.559, -7.904], [3.068, 3.562, -7.892], [-0.008, 3.548, -7.877], [-1.525, 6.223, -7.875], [-1.533, 0.889, -7.866], [1.542, 6.219, -7.854], [-3.081, 3.548, -7.845], [-4.625, 4.45, -7.263], [0.006, 1.775, -7.257], [4.614, 4.436, -7.261], [1.534, 4.438, -7.256], [0.003, 7.117, -7.255], [-1.537, 4.445, -7.248], [-3.071, 1.774, -7.234], [0.003, 1.776, -5.356], [1.537, 4.44, -5.355], [-4.619, 4.444, -5.359], [4.613, 4.438, -5.358], [-3.073, 1.776, -5.346], [-1.536, 4.443, -5.353], [0.001, 7.11, -5.354], [-6.151, 3.554, -4.721], [3.075, 3.553, -4.724], [-3.077, 3.556, -4.725], [-1.537, 6.218, -4.724], [-1.535, 0.886, -4.723], [0.0, 3.551, -4.723], [1.537, 6.216, -4.723], [-6.152, 3.552, -2.832], [3.076, 3.552, -2.832], [-3.076, 3.552, -2.832], [-1.538, 6.215, -2.832], [-1.538, 0.888, -2.832], [0.0, 3.552, -2.832], [1.538, 6.215, -2.832], [-4.614, 2.664, -2.209], [-3.076, 5.327, -2.209], [-1.538, 2.664, -2.209], [0.0, 5.327, -2.209], [0.0, 0.0, -2.209], [1.538, 2.664, -2.209], [3.076, 5.327, -2.209], [-4.614, 2.664, -0.315], [-3.076, 5.327, -0.315], [-1.538, 2.664, -0.315], [0.0, 5.327, -0.315], [0.0, 0.0, -0.315], [1.538, 2.664, -0.315], [3.076, 5.327, -0.315], [-6.152, 3.552, 0.315], [3.076, 3.552, 0.315], [-3.076, 3.552, 0.315], [-1.538, 6.215, 0.315], [-1.538, 0.888, 0.315], [0.0, 3.552, 0.315], [1.538, 6.215, 0.315], [-6.152, 3.552, 2.203], [3.076, 3.552, 2.203], [-3.076, 3.552, 2.203], [-1.538, 6.215, 2.203], [-1.538, 0.888, 2.203], [0.0, 3.552, 2.203], [1.538, 6.215, 2.203], [0.0, 1.776, 2.826], [1.538, 4.44, 2.826], [-4.614, 4.44, 2.826], [4.614, 4.44, 2.826], [-3.076, 1.776, 2.826], [-1.538, 4.44, 2.826], [0.0, 7.103, 2.826], [-0.001, 1.774, 4.726], [1.536, 4.44, 4.724], [-4.615, 4.442, 4.724], [4.615, 4.44, 4.723], [-3.077, 1.774, 4.723], [-1.54, 4.439, 4.722], [0.003, 7.1, 4.724], [-6.15, 3.547, 5.351], [3.076, 3.559, 5.354], [-3.08, 3.548, 5.35], [-1.536, 6.215, 5.349], [-1.542, 0.886, 5.358], [-0.004, 3.552, 5.351], [1.542, 6.212, 5.362], [-3.082, 3.543, 7.24], [-6.153, 3.542, 7.241], [3.077, 3.56, 7.248], [-1.534, 6.216, 7.243], [-0.004, 3.553, 7.245], [-1.547, 0.885, 7.254], [1.545, 6.208, 7.261], [1.54, 2.658, 7.828], [-3.076, 5.321, 7.836], [-1.545, 2.658, 7.861], [-0.01, 0.002, 7.863], [0.006, 5.331, 7.867], [-4.615, 2.652, 7.88], [3.079, 5.33, 7.933], [1.524, 2.656, 9.71], [-3.06, 5.33, 9.722], [-1.527, 2.67, 9.762], [-1.543, 7.973, 9.767], [-0.011, 5.324, 9.782], [-4.615, 2.648, 9.79], [3.081, 5.329, 9.882], [0.006, 3.542, 10.322], [-6.156, 3.538, 10.332], [-1.55, 6.215, 10.348], [-3.079, 3.549, 10.354], [3.075, 3.513, 10.356], [-1.516, 0.907, 10.47], [1.526, 6.218, 10.485], [-2.971, 3.934, 12.195], [-6.259, 3.816, 12.206], [3.031, 3.061, 12.209], [-1.022, 1.341, 12.291], [0.264, 3.593, 12.397], [1.107, 6.058, 12.397], [-1.542, 6.075, 12.447], [-1.965, 3.158, 14.346], [-6.582, 2.332, 14.4], [4.528, 5.748, 14.379], [2.493, 4.137, 14.451], [-3.996, 1.488, 14.399], [-4.552, 3.992, 14.43], [-0.108, 5.037, 14.49], [0.619, 2.317, 14.57], [-2.628, 5.883, 14.631], [1.059, 5.86, 16.592], [-0.52, 1.392, 16.577], [-3.584, 4.957, 16.654], [-1.533, 6.767, 16.62], [-3.074, 2.341, 16.591], [1.515, 3.214, 16.631], [3.623, 4.927, 16.63], [-5.56, 3.171, 16.591], [-0.989, 4.059, 16.582], [3.352, 6.302, 18.746], [1.813, 1.853, 18.747], [-1.26, 5.404, 18.746], [0.742, 7.198, 18.744], [-0.788, 2.754, 18.732], [3.819, 3.652, 18.76], [5.961, 5.402, 18.744], [-3.267, 3.607, 18.76], [1.341, 4.519, 18.75], [-4.338, 2.732, 20.889], [0.278, 3.634, 20.88], [4.892, 4.522, 20.873], [0.741, 0.982, 20.881], [-2.326, 4.527, 20.878], [2.281, 5.427, 20.886], [-1.725, 1.844, 20.876], [2.885, 2.722, 20.881], [-0.189, 6.276, 20.893], [-2.03, 3.185, 23.025], [2.586, 4.071, 23.01], [-0.484, 7.634, 23.027], [-4.647, 4.081, 23.012], [-0.011, 4.986, 23.049], [4.581, 5.865, 22.999], [0.582, 2.287, 23.012], [-2.492, 5.835, 22.982], [2.106, 6.711, 23.061]]}, "structure_relaxed_in_r2scan": {"lattice_angstrom": [[6.152, 5.327, 0.0], [-7.689, 2.664, 0.0], [0.059, 1.897, 40.333]], "species": ["Ti", "Ti", "Si", "Si", "Si", "Si", "Si", "Si", "Ti", "Si", "Si", "Ti", "Ti", "Si", "Si", "Ti", "Si", "Ti", "C", "Si", "Si", "Si", "Si", "Si", "Si", "Si", "C", "C", "C", "C", "C", "C", "C", "Si", "Si", "Si", "Si", "Si", "Si", "Si", "C", "C", "C", "C", "C", "C", "C", "Si", "Si", "Si", "Si", "Si", "Si", "Si", "C", "C", "C", "C", "C", "C", "C", "Si", "Si", "Si", "Si", "Si", "Si", "Si", "C", "C", "C", "C", "C", "C", "C", "Si", "Si", "Si", "Si", "Si", "Si", "Si", "C", "C", "C", "C", "C", "C", "C", "Si", "Si", "Si", "Si", "Si", "Si", "Si", "C", "C", "C", "C", "C", "C", "C", "Si", "Si", "Si", "Si", "Si", "Si", "Si", "C", "C", "C", "C", "C", "C", "C", "Si", "Si", "Si", "Si", "Si", "Si", "Si", "C", "C", "C", "C", "C", "C", "C", "Si", "Si", "Si", "Si", "Si", "Si", "Si", "C", "C", "C", "C", "C", "C", "C", "Si", "Si", "Si", "Si", "Ti", "Si", "Ti", "Ti", "Ti", "Si", "Ti", "Si", "Si", "Si", "Si", "Si", "Ti", "Ti", "Ti", "Si", "Si", "Si", "Si", "Si", "Si", "Ti", "Ti", "Ti", "Si", "Si", "Si", "Si", "Si", "Si", "Ti", "Ti", "Ti", "Si", "Si", "Si", "Si", "Si", "Si", "Ti", "Ti", "Ti", "Si", "Si", "Si", "Si", "Si", "Si"], "cartesian_positions_angstrom": [[-3.611, 3.051, -15.216], [5.598, 4.878, -15.181], [-1.642, 4.876, -15.182], [-4.112, 5.709, -15.182], [1.444, 1.333, -15.151], [-1.093, 2.162, -15.065], [3.005, 5.74, -15.091], [0.559, 6.617, -15.127], [0.972, 3.956, -15.032], [-1.668, 6.24, -13.148], [-4.054, 4.247, -13.12], [-1.365, 3.646, -12.977], [3.341, 4.245, -12.965], [1.229, 2.553, -12.854], [-0.751, 0.831, -12.842], [-6.0, 2.644, -12.998], [0.661, 5.38, -12.736], [-3.287, 1.624, -12.742], [-2.879, 5.282, -12.168], [1.511, 2.691, -10.435], [6.125, 5.335, -10.428], [-1.617, 2.649, -10.415], [3.071, 5.374, -10.424], [-4.607, 2.632, -10.434], [0.024, 5.295, -10.372], [-3.052, 5.31, -10.348], [-6.16, 3.558, -9.835], [3.073, 3.558, -9.81], [-0.03, 3.528, -9.762], [-1.52, 6.221, -9.777], [-1.542, 0.89, -9.738], [1.528, 6.208, -9.718], [-3.113, 3.552, -9.714], [-6.156, 3.553, -7.896], [3.064, 3.558, -7.89], [-0.016, 3.54, -7.869], [-1.532, 6.221, -7.875], [-1.542, 0.887, -7.861], [1.534, 6.214, -7.85], [-3.092, 3.546, -7.85], [-4.629, 4.446, -7.257], [-0.001, 1.768, -7.25], [4.608, 4.434, -7.258], [1.528, 4.433, -7.251], [-0.003, 7.113, -7.25], [-1.545, 4.442, -7.249], [-3.079, 1.772, -7.232], [-0.0, 1.773, -5.352], [1.533, 4.436, -5.352], [-4.623, 4.442, -5.355], [4.609, 4.436, -5.355], [-3.078, 1.774, -5.344], [-1.542, 4.441, -5.352], [-0.004, 7.109, -5.352], [-6.154, 3.552, -4.721], [3.072, 3.552, -4.724], [-3.081, 3.553, -4.725], [-1.54, 6.217, -4.725], [-1.539, 0.885, -4.723], [-0.005, 3.55, -4.724], [1.532, 6.214, -4.724], [-6.152, 3.552, -2.832], [3.076, 3.552, -2.832], [-3.076, 3.552, -2.832], [-1.538, 6.215, -2.832], [-1.538, 0.888, -2.832], [0.0, 3.552, -2.832], [1.538, 6.215, -2.832], [-4.614, 2.664, -2.209], [-3.076, 5.327, -2.209], [-1.538, 2.664, -2.209], [0.0, 5.327, -2.209], [0.0, 0.0, -2.209], [1.538, 2.664, -2.209], [3.076, 5.327, -2.209], [-4.614, 2.664, -0.315], [-3.076, 5.327, -0.315], [-1.538, 2.664, -0.315], [0.0, 5.327, -0.315], [0.0, 0.0, -0.315], [1.538, 2.664, -0.315], [3.076, 5.327, -0.315], [-6.152, 3.552, 0.315], [3.076, 3.552, 0.315], [-3.076, 3.552, 0.315], [-1.538, 6.215, 0.315], [-1.538, 0.888, 0.315], [0.0, 3.552, 0.315], [1.538, 6.215, 0.315], [-6.152, 3.552, 2.203], [3.076, 3.552, 2.203], [-3.076, 3.552, 2.203], [-1.538, 6.215, 2.203], [-1.538, 0.888, 2.203], [0.0, 3.552, 2.203], [1.538, 6.215, 2.203], [0.0, 1.776, 2.826], [1.538, 4.44, 2.826], [-4.614, 4.44, 2.826], [4.614, 4.44, 2.826], [-3.076, 1.776, 2.826], [-1.538, 4.44, 2.826], [0.0, 7.103, 2.826], [-0.003, 1.772, 4.726], [1.536, 4.439, 4.723], [-4.615, 4.439, 4.724], [4.614, 4.438, 4.722], [-3.077, 1.771, 4.722], [-1.54, 4.438, 4.721], [0.003, 7.098, 4.723], [-6.152, 3.545, 5.35], [3.075, 3.556, 5.352], [-3.079, 3.546, 5.346], [-1.537, 6.213, 5.347], [-1.544, 0.883, 5.356], [-0.004, 3.55, 5.348], [1.543, 6.21, 5.358], [-3.082, 3.54, 7.235], [-6.154, 3.54, 7.239], [3.077, 3.556, 7.245], [-1.534, 6.212, 7.238], [-0.004, 3.553, 7.24], [-1.548, 0.882, 7.251], [1.544, 6.206, 7.256], [1.538, 2.656, 7.828], [-3.079, 5.317, 7.832], [-1.546, 2.654, 7.858], [-0.012, 0.0, 7.858], [0.008, 5.331, 7.863], [-4.614, 2.649, 7.872], [3.078, 5.326, 7.929], [1.519, 2.652, 9.706], [-3.063, 5.328, 9.715], [-1.524, 2.665, 9.754], [-1.538, 7.961, 9.756], [-0.014, 5.318, 9.78], [-4.61, 2.642, 9.774], [3.081, 5.323, 9.874], [0.003, 3.54, 10.321], [-6.148, 3.528, 10.322], [-1.556, 6.209, 10.34], [-3.079, 3.544, 10.348], [3.07, 3.508, 10.359], [-1.511, 0.9, 10.469], [1.531, 6.217, 10.477], [-2.964, 3.936, 12.184], [-6.251, 3.778, 12.188], [3.018, 3.061, 12.21], [-1.019, 1.334, 12.281], [0.297, 3.597, 12.403], [1.126, 6.038, 12.389], [-1.499, 6.04, 12.436], [-1.947, 3.213, 14.345], [-6.572, 2.356, 14.396], [4.523, 5.814, 14.4], [2.476, 4.193, 14.425], [-4.019, 1.502, 14.42], [-4.545, 3.981, 14.332], [-0.092, 5.07, 14.478], [0.626, 2.352, 14.588], [-2.639, 5.925, 14.584], [1.062, 5.884, 16.609], [-0.504, 1.398, 16.588], [-3.587, 4.97, 16.641], [-1.531, 6.758, 16.624], [-3.09, 2.366, 16.587], [1.54, 3.219, 16.639], [3.621, 4.947, 16.619], [-5.554, 3.202, 16.595], [-1.011, 4.1, 16.581], [3.348, 6.314, 18.744], [1.807, 1.869, 18.763], [-1.257, 5.416, 18.758], [0.753, 7.218, 18.747], [-0.783, 2.761, 18.732], [3.834, 3.655, 18.758], [5.957, 5.403, 18.746], [-3.273, 3.632, 18.763], [1.331, 4.54, 18.754], [-4.332, 2.744, 20.91], [0.282, 3.64, 20.893], [4.891, 4.53, 20.899], [0.755, 0.984, 20.904], [-2.32, 4.532, 20.901], [2.299, 5.43, 20.901], [-1.735, 1.859, 20.893], [2.879, 2.734, 20.894], [-0.199, 6.286, 20.916], [-2.029, 3.191, 23.048], [2.587, 4.08, 23.017], [-0.494, 7.634, 23.032], [-4.633, 4.077, 23.031], [-0.008, 4.982, 23.069], [4.604, 5.871, 23.022], [0.58, 2.3, 23.033], [-2.505, 5.851, 23.011], [2.092, 6.723, 23.072]]}}, {"contact_face": "(001)", "contact_strains_percent": [-2.9, -3.5], "area_angstrom2": 73.7, "formula": "C81Si143Ti33", "electron_barrier_eV": 1.25, "hole_barrier_eV": 1.89, "interface_energy_J_per_m2": 2.47, "rough_electron_barrier_at_the_opposite_face_eV": 1.33, "k_mesh": [4, 4, 1], "largest_force_eV_per_angstrom": 0.087, "relaxation_settled": true, "thickest_mixed_layer_angstrom": 0.0, "contact_atoms": 95, "contact_atoms_over_3.6_angstrom_from_the_semiconductors": 72, "structure_from_the_learned_potential": {"lattice_angstrom": [[9.227, 0.0, 0.0], [4.614, 7.991, 0.0], [-2.386, -1.0, 40.198]], "species": ["Ti", "Si", "Si", "Si", "Si", "Si", "Si", "Si", "Ti", "Ti", "Si", "Ti", "Si", "Si", "Si", "Si", "Ti", "Si", "Si", "Ti", "Ti", "Si", "Ti", "Si", "Si", "Si", "Si", "Si", "Si", "Si", "Si", "Si", "Si", "C", "C", "C", "C", "C", "C", "C", "C", "C", "Si", "Si", "Si", "Si", "Si", "Si", "Si", "Si", "Si", "C", "C", "C", "C", "C", "C", "C", "C", "C", "Si", "Si", "Si", "Si", "Si", "Si", "Si", "Si", "Si", "C", "C", "C", "C", "C", "C", "C", "C", "C", "Si", "Si", "Si", "Si", "Si", "Si", "Si", "Si", "Si", "C", "C", "C", "C", "C", "C", "C", "C", "C", "Si", "Si", "Si", "Si", "Si", "Si", "Si", "Si", "Si", "C", "C", "C", "C", "C", "C", "C", "C", "C", "Si", "Si", "Si", "Si", "Si", "Si", "Si", "Si", "Si", "C", "C", "C", "C", "C", "C", "C", "C", "C", "Si", "Si", "Si", "Si", "Si", "Si", "Si", "Si", "Si", "C", "C", "C", "C", "C", "C", "C", "C", "C", "Si", "Si", "Si", "Si", "Si", "Si", "Si", "Si", "Si", "C", "C", "C", "C", "C", "C", "C", "C", "C", "Si", "Si", "Si", "Si", "Si", "Si", "Si", "Si", "Si", "C", "C", "C", "C", "C", "C", "C", "C", "C", "Ti", "Ti", "Ti", "Si", "Si", "Si", "Si", "Ti", "Ti", "Si", "Si", "Si", "Ti", "Ti", "Si", "Si", "Si", "Si", "Si", "Ti", "Si", "Si", "Ti", "Ti", "Ti", "Ti", "Ti", "Si", "Si", "Si", "Si", "Si", "Si", "Si", "Si", "Ti", "Ti", "Ti", "Ti", "Si", "Si", "Si", "Si", "Si", "Si", "Si", "Si", "Ti", "Ti", "Ti", "Ti", "Si", "Si", "Si", "Si", "Si", "Si", "Si", "Si", "Ti", "Ti", "Ti", "Ti", "Si", "Si", "Si", "Si", "Si", "Si", "Si", "Si"], "cartesian_positions_angstrom": [[7.338, 2.473, -14.98], [4.974, 1.149, -14.948], [9.654, 3.752, -14.931], [11.959, 7.758, -14.905], [9.62, 1.181, -14.904], [7.311, 5.18, -14.899], [5.039, 3.751, -14.902], [11.93, 5.178, -14.874], [2.705, 2.456, -14.891], [9.625, 6.451, -14.883], [7.319, 7.74, -14.849], [5.024, 6.465, -14.812], [6.145, 1.787, -12.966], [8.467, 3.128, -12.818], [10.818, 7.181, -12.788], [3.905, 3.139, -12.781], [10.761, 4.453, -12.725], [8.468, 5.744, -12.693], [1.518, 1.819, -12.704], [8.429, 0.507, -12.689], [6.175, 4.404, -12.692], [3.77, 5.725, -12.669], [3.909, 0.493, -12.67], [6.174, 7.148, -12.497], [7.723, 2.686, -10.508], [10.752, 7.934, -10.478], [4.553, 2.687, -10.476], [9.224, 5.344, -10.372], [1.55, 2.655, -10.371], [6.153, 5.444, -10.349], [4.716, 7.937, -10.349], [7.603, 7.942, -10.346], [3.098, 5.343, -10.325], [6.142, 3.568, -9.938], [7.699, 0.875, -9.938], [4.602, 0.884, -9.908], [9.229, 3.554, -9.779], [10.77, 6.214, -9.738], [3.074, 3.562, -9.734], [7.701, 6.214, -9.674], [1.542, 0.901, -9.674], [4.614, 6.218, -9.656], [7.7, 0.884, -7.942], [6.151, 3.564, -7.94], [4.607, 0.886, -7.928], [9.223, 3.55, -7.881], [10.766, 6.221, -7.854], [3.079, 3.553, -7.852], [7.692, 6.217, -7.821], [1.54, 0.893, -7.821], [4.615, 6.218, -7.808], [6.155, 1.778, -7.337], [7.681, 4.428, -7.261], [9.212, 1.777, -7.261], [9.233, 7.119, -7.251], [12.298, 7.12, -7.25], [3.091, 1.776, -7.25], [4.625, 4.429, -7.249], [10.761, 4.44, -7.246], [6.155, 7.107, -7.212], [6.152, 1.779, -5.386], [7.685, 4.434, -5.356], [9.231, 7.113, -5.35], [9.218, 1.778, -5.356], [10.763, 4.44, -5.349], [12.299, 7.114, -5.35], [3.084, 1.777, -5.35], [4.619, 4.434, -5.348], [6.153, 7.106, -5.331], [7.682, 0.895, -4.729], [9.225, 3.552, -4.725], [10.765, 6.218, -4.725], [1.537, 0.895, -4.724], [3.076, 3.553, -4.724], [4.61, 6.216, -4.723], [4.621, 0.894, -4.729], [6.153, 3.546, -4.729], [7.694, 6.214, -4.724], [7.69, 0.888, -2.832], [9.227, 3.552, -2.832], [10.765, 6.215, -2.832], [1.538, 0.888, -2.832], [3.076, 3.552, -2.832], [4.614, 6.215, -2.832], [4.614, 0.888, -2.832], [6.152, 3.552, -2.832], [7.69, 6.215, -2.832], [0.0, 0.0, -2.209], [1.538, 2.664, -2.209], [3.076, 5.327, -2.209], [3.076, 0.0, -2.209], [4.614, 2.664, -2.209], [6.152, 5.327, -2.209], [6.152, 0.0, -2.209], [7.69, 2.664, -2.209], [9.227, 5.327, -2.209], [0.0, 0.0, -0.315], [1.538, 2.664, -0.315], [3.076, 5.327, -0.315], [3.076, 0.0, -0.315], [4.614, 2.664, -0.315], [6.152, 5.327, -0.315], [6.152, 0.0, -0.315], [7.69, 2.664, -0.315], [9.227, 5.327, -0.315], [7.69, 0.888, 0.315], [9.227, 3.552, 0.315], [10.765, 6.215, 0.315], [1.538, 0.888, 0.315], [3.076, 3.552, 0.315], [4.614, 6.215, 0.315], [4.614, 0.888, 0.315], [6.152, 3.552, 0.315], [7.69, 6.215, 0.315], [7.69, 0.888, 2.203], [9.227, 3.552, 2.203], [10.765, 6.215, 2.203], [1.538, 0.888, 2.203], [3.076, 3.552, 2.203], [4.614, 6.215, 2.203], [4.614, 0.888, 2.203], [6.152, 3.552, 2.203], [7.69, 6.215, 2.203], [6.152, 1.776, 2.826], [7.69, 4.44, 2.826], [9.227, 7.103, 2.826], [9.227, 1.776, 2.826], [10.765, 4.44, 2.826], [12.303, 7.103, 2.826], [3.076, 1.776, 2.826], [4.614, 4.44, 2.826], [6.152, 7.103, 2.826], [6.152, 1.78, 4.724], [7.686, 4.437, 4.723], [9.226, 7.109, 4.72], [9.226, 1.772, 4.716], [10.77, 4.435, 4.72], [12.305, 7.104, 4.72], [3.076, 1.775, 4.717], [4.618, 4.437, 4.724], [6.148, 7.103, 4.716], [7.688, 0.89, 5.355], [9.226, 3.546, 5.347], [10.765, 6.214, 5.342], [1.538, 0.886, 5.347], [3.086, 3.543, 5.359], [4.615, 6.211, 5.355], [4.612, 0.899, 5.358], [6.15, 3.55, 5.38], [7.685, 6.216, 5.347], [10.763, 6.212, 7.218], [7.679, 6.219, 7.226], [9.227, 3.537, 7.226], [1.538, 0.884, 7.232], [4.611, 0.906, 7.247], [3.093, 3.537, 7.247], [4.613, 6.209, 7.244], [7.685, 0.887, 7.245], [6.152, 3.55, 7.281], [9.216, 5.318, 7.815], [3.067, 5.309, 7.836], [6.132, -0.001, 7.837], [1.547, 2.665, 7.846], [13.839, 7.987, 7.843], [3.085, 0.002, 7.85], [7.696, 2.661, 7.893], [6.155, 5.331, 7.893], [4.626, 2.667, 7.976], [9.239, 5.329, 9.667], [3.05, 5.27, 9.718], [6.092, 0.002, 9.72], [1.555, 2.64, 9.738], [3.068, 0.016, 9.744], [13.833, 7.983, 9.737], [6.166, 5.356, 9.798], [7.724, 2.656, 9.8], [4.654, 2.682, 9.95], [10.747, 6.202, 10.303], [1.535, 0.882, 10.336], [7.645, 0.835, 10.349], [4.55, 6.198, 10.35], [9.297, 3.564, 10.4], [7.739, 6.257, 10.41], [3.056, 3.512, 10.511], [4.573, 0.882, 10.519], [6.232, 3.598, 10.546], [12.06, 6.949, 11.887], [9.505, 5.471, 12.2], [2.603, 1.491, 12.262], [9.349, 2.897, 12.281], [7.192, 6.634, 12.295], [2.656, 4.281, 12.342], [5.036, 0.166, 12.354], [4.969, 5.429, 12.383], [7.217, 1.546, 12.393], [7.101, 4.07, 12.41], [0.444, 0.232, 12.508], [10.762, 6.194, 14.333], [10.695, 3.461, 14.434], [8.382, 7.461, 14.448], [3.792, 2.159, 14.529], [3.801, 4.742, 14.524], [6.083, 0.76, 14.532], [1.506, 0.786, 14.54], [8.421, 4.769, 14.545], [13.011, 7.462, 14.555], [6.075, 6.18, 14.575], [8.376, 2.176, 14.586], [6.078, 3.455, 14.594], [9.555, 1.461, 16.697], [11.841, 5.469, 16.649], [4.926, 1.463, 16.701], [7.244, 5.46, 16.696], [4.925, 6.75, 16.695], [2.62, 2.756, 16.647], [9.551, 6.74, 16.626], [7.234, 2.759, 16.706], [4.922, 4.173, 16.705], [2.648, 0.18, 16.683], [9.563, 4.178, 16.662], [7.233, 0.182, 16.689], [3.774, 3.455, 18.836], [6.086, 7.453, 18.834], [8.398, 3.463, 18.833], [10.698, 7.452, 18.83], [3.771, 6.161, 18.833], [1.476, 2.177, 18.832], [8.406, 6.171, 18.824], [6.085, 2.172, 18.846], [8.39, 0.743, 18.837], [10.706, 4.745, 18.83], [3.779, 0.742, 18.839], [6.083, 4.746, 18.843], [7.245, 1.462, 20.981], [9.551, 5.458, 20.992], [2.626, 1.461, 20.98], [4.932, 5.458, 20.995], [11.855, 6.742, 20.989], [9.552, 2.749, 20.985], [7.24, 6.74, 20.988], [4.934, 2.751, 20.983], [2.626, 4.178, 20.994], [0.316, 0.175, 20.982], [7.243, 4.175, 20.992], [4.934, 0.175, 20.985], [10.696, 3.46, 23.147], [13.018, 7.449, 23.146], [6.082, 3.459, 23.136], [8.404, 7.447, 23.135], [10.726, 6.154, 23.158], [8.405, 2.17, 23.131], [6.086, 6.172, 23.16], [3.771, 2.173, 23.112], [6.103, 0.732, 23.112], [8.392, 4.742, 23.15], [1.463, 0.751, 23.121], [3.764, 4.747, 23.168]]}, "structure_relaxed_in_r2scan": {"lattice_angstrom": [[9.227, 0.0, 0.0], [4.614, 7.991, 0.0], [-2.663, -1.188, 40.281]], "species": ["Ti", "Si", "Si", "Si", "Si", "Si", "Si", "Si", "Ti", "Ti", "Si", "Ti", "Si", "Si", "Si", "Si", "Ti", "Si", "Si", "Ti", "Ti", "Si", "Ti", "Si", "Si", "Si", "Si", "Si", "Si", "Si", "Si", "Si", "Si", "C", "C", "C", "C", "C", "C", "C", "C", "C", "Si", "Si", "Si", "Si", "Si", "Si", "Si", "Si", "Si", "C", "C", "C", "C", "C", "C", "C", "C", "C", "Si", "Si", "Si", "Si", "Si", "Si", "Si", "Si", "Si", "C", "C", "C", "C", "C", "C", "C", "C", "C", "Si", "Si", "Si", "Si", "Si", "Si", "Si", "Si", "Si", "C", "C", "C", "C", "C", "C", "C", "C", "C", "Si", "Si", "Si", "Si", "Si", "Si", "Si", "Si", "Si", "C", "C", "C", "C", "C", "C", "C", "C", "C", "Si", "Si", "Si", "Si", "Si", "Si", "Si", "Si", "Si", "C", "C", "C", "C", "C", "C", "C", "C", "C", "Si", "Si", "Si", "Si", "Si", "Si", "Si", "Si", "Si", "C", "C", "C", "C", "C", "C", "C", "C", "C", "Si", "Si", "Si", "Si", "Si", "Si", "Si", "Si", "Si", "C", "C", "C", "C", "C", "C", "C", "C", "C", "Si", "Si", "Si", "Si", "Si", "Si", "Si", "Si", "Si", "C", "C", "C", "C", "C", "C", "C", "C", "C", "Ti", "Ti", "Ti", "Si", "Si", "Si", "Si", "Ti", "Ti", "Si", "Si", "Si", "Ti", "Ti", "Si", "Si", "Si", "Si", "Si", "Ti", "Si", "Si", "Ti", "Ti", "Ti", "Ti", "Ti", "Si", "Si", "Si", "Si", "Si", "Si", "Si", "Si", "Ti", "Ti", "Ti", "Ti", "Si", "Si", "Si", "Si", "Si", "Si", "Si", "Si", "Ti", "Ti", "Ti", "Ti", "Si", "Si", "Si", "Si", "Si", "Si", "Si", "Si", "Ti", "Ti", "Ti", "Ti", "Si", "Si", "Si", "Si", "Si", "Si", "Si", "Si"], "cartesian_positions_angstrom": [[7.596, 2.627, -15.096], [5.274, 1.336, -14.981], [9.904, 3.911, -15.019], [12.204, 7.908, -15.042], [9.911, 1.345, -15.028], [7.618, 5.351, -15.039], [5.28, 3.921, -15.051], [12.203, 5.33, -14.975], [2.984, 2.633, -14.888], [9.91, 6.619, -14.922], [7.624, 7.92, -14.894], [5.307, 6.633, -14.917], [6.509, 2.002, -12.957], [8.701, 3.257, -12.959], [11.095, 7.413, -12.79], [4.278, 3.261, -12.752], [11.046, 4.625, -12.802], [8.729, 5.829, -12.753], [1.699, 2.019, -12.706], [8.764, 0.604, -12.913], [6.428, 4.65, -12.927], [4.031, 5.869, -12.79], [4.174, 0.647, -12.641], [6.507, 7.35, -12.682], [7.64, 2.634, -10.49], [10.72, 7.914, -10.426], [4.518, 2.668, -10.414], [9.185, 5.337, -10.387], [1.533, 2.608, -10.369], [6.092, 5.336, -10.427], [4.601, 7.926, -10.42], [7.571, 7.922, -10.356], [3.008, 5.275, -10.373], [6.103, 3.514, -9.82], [7.636, 0.858, -9.824], [4.551, 0.852, -9.86], [9.187, 3.524, -9.821], [10.717, 6.188, -9.712], [3.027, 3.519, -9.691], [7.636, 6.176, -9.711], [1.479, 0.849, -9.694], [4.552, 6.173, -9.74], [7.657, 0.867, -7.905], [6.12, 3.53, -7.905], [4.573, 0.864, -7.903], [9.193, 3.53, -7.896], [10.734, 6.196, -7.842], [3.044, 3.532, -7.832], [7.653, 6.191, -7.85], [1.501, 0.861, -7.841], [4.577, 6.191, -7.862], [6.116, 1.752, -7.279], [7.658, 4.41, -7.257], [9.188, 1.761, -7.256], [9.194, 7.092, -7.245], [12.274, 7.091, -7.244], [3.05, 1.749, -7.24], [4.592, 4.417, -7.241], [10.727, 4.417, -7.234], [6.117, 7.077, -7.229], [6.132, 1.763, -5.366], [7.672, 4.423, -5.357], [9.209, 7.098, -5.35], [9.204, 1.768, -5.357], [10.743, 4.427, -5.346], [12.287, 7.097, -5.351], [3.063, 1.761, -5.348], [4.602, 4.427, -5.35], [6.132, 7.089, -5.344], [7.672, 0.881, -4.724], [9.21, 3.54, -4.718], [10.75, 6.207, -4.721], [1.52, 0.88, -4.722], [3.061, 3.541, -4.721], [4.596, 6.204, -4.717], [4.601, 0.879, -4.718], [6.138, 3.538, -4.724], [7.675, 6.203, -4.722], [7.69, 0.888, -2.832], [9.227, 3.552, -2.832], [10.765, 6.215, -2.832], [1.538, 0.888, -2.832], [3.076, 3.552, -2.832], [4.614, 6.215, -2.832], [4.614, 0.888, -2.832], [6.152, 3.552, -2.832], [7.69, 6.215, -2.832], [0.0, 0.0, -2.209], [1.538, 2.664, -2.209], [3.076, 5.327, -2.209], [3.076, 0.0, -2.209], [4.614, 2.664, -2.209], [6.152, 5.327, -2.209], [6.152, 0.0, -2.209], [7.69, 2.664, -2.209], [9.227, 5.327, -2.209], [0.0, 0.0, -0.315], [1.538, 2.664, -0.315], [3.076, 5.327, -0.315], [3.076, 0.0, -0.315], [4.614, 2.664, -0.315], [6.152, 5.327, -0.315], [6.152, 0.0, -0.315], [7.69, 2.664, -0.315], [9.227, 5.327, -0.315], [7.69, 0.888, 0.315], [9.227, 3.552, 0.315], [10.765, 6.215, 0.315], [1.538, 0.888, 0.315], [3.076, 3.552, 0.315], [4.614, 6.215, 0.315], [4.614, 0.888, 0.315], [6.152, 3.552, 0.315], [7.69, 6.215, 0.315], [7.69, 0.888, 2.203], [9.227, 3.552, 2.203], [10.765, 6.215, 2.203], [1.538, 0.888, 2.203], [3.076, 3.552, 2.203], [4.614, 6.215, 2.203], [4.614, 0.888, 2.203], [6.152, 3.552, 2.203], [7.69, 6.215, 2.203], [6.152, 1.776, 2.826], [7.69, 4.44, 2.826], [9.227, 7.103, 2.826], [9.227, 1.776, 2.826], [10.765, 4.44, 2.826], [12.303, 7.103, 2.826], [3.076, 1.776, 2.826], [4.614, 4.44, 2.826], [6.152, 7.103, 2.826], [6.149, 1.78, 4.724], [7.686, 4.438, 4.725], [9.225, 7.11, 4.722], [9.225, 1.773, 4.718], [10.768, 4.436, 4.723], [12.302, 7.104, 4.72], [3.075, 1.776, 4.717], [4.614, 4.438, 4.723], [6.148, 7.104, 4.716], [7.685, 0.89, 5.353], [9.226, 3.547, 5.348], [10.762, 6.216, 5.345], [1.537, 0.888, 5.346], [3.082, 3.544, 5.357], [4.612, 6.213, 5.349], [4.61, 0.899, 5.358], [6.148, 3.551, 5.374], [7.685, 6.218, 5.344], [10.757, 6.215, 7.227], [7.679, 6.225, 7.226], [9.226, 3.539, 7.232], [1.538, 0.887, 7.232], [4.608, 0.908, 7.251], [3.089, 3.539, 7.249], [4.609, 6.213, 7.237], [7.68, 0.892, 7.243], [6.149, 3.552, 7.278], [9.209, 5.32, 7.825], [3.065, 5.312, 7.837], [6.129, 0.002, 7.843], [1.546, 2.663, 7.854], [13.837, 7.992, 7.838], [3.08, 0.006, 7.858], [7.694, 2.665, 7.887], [6.153, 5.341, 7.873], [4.62, 2.67, 7.96], [9.235, 5.335, 9.681], [3.054, 5.281, 9.722], [6.095, 0.013, 9.732], [1.546, 2.649, 9.746], [3.067, 0.014, 9.754], [13.818, 7.99, 9.722], [6.161, 5.358, 9.771], [7.706, 2.672, 9.798], [4.651, 2.688, 9.937], [10.74, 6.207, 10.312], [1.519, 0.878, 10.36], [7.644, 0.848, 10.347], [4.551, 6.209, 10.346], [9.29, 3.567, 10.396], [7.724, 6.257, 10.413], [3.054, 3.529, 10.506], [4.574, 0.888, 10.512], [6.217, 3.619, 10.497], [12.048, 6.905, 11.927], [9.503, 5.468, 12.218], [2.668, 1.528, 12.271], [9.372, 2.892, 12.307], [7.213, 6.663, 12.351], [2.596, 4.307, 12.345], [5.045, 0.147, 12.385], [5.0, 5.392, 12.355], [7.279, 1.493, 12.422], [7.137, 4.034, 12.488], [0.529, 0.277, 12.442], [10.78, 6.202, 14.334], [10.705, 3.45, 14.44], [8.397, 7.452, 14.478], [3.826, 2.161, 14.51], [3.795, 4.753, 14.486], [6.07, 0.784, 14.53], [1.534, 0.786, 14.539], [8.402, 4.743, 14.536], [13.048, 7.493, 14.496], [6.092, 6.196, 14.564], [8.414, 2.18, 14.597], [6.074, 3.45, 14.617], [9.568, 1.452, 16.706], [11.851, 5.457, 16.631], [4.937, 1.461, 16.692], [7.244, 5.454, 16.696], [4.931, 6.755, 16.667], [2.641, 2.744, 16.64], [9.576, 6.729, 16.629], [7.258, 2.753, 16.71], [4.92, 4.169, 16.723], [2.644, 0.153, 16.682], [9.565, 4.159, 16.652], [7.244, 0.161, 16.665], [3.783, 3.441, 18.839], [6.096, 7.444, 18.827], [8.412, 3.45, 18.831], [10.71, 7.439, 18.821], [3.78, 6.144, 18.833], [1.484, 2.157, 18.834], [8.407, 6.153, 18.826], [6.095, 2.146, 18.841], [8.402, 0.74, 18.835], [10.724, 4.742, 18.829], [3.792, 0.745, 18.831], [6.094, 4.747, 18.844], [7.254, 1.452, 20.979], [9.557, 5.446, 20.985], [2.627, 1.441, 20.975], [4.938, 5.44, 20.996], [11.867, 6.742, 20.972], [9.558, 2.742, 20.972], [7.248, 6.728, 20.975], [4.942, 2.745, 20.972], [2.63, 4.148, 20.975], [0.32, 0.15, 20.978], [7.252, 4.153, 20.98], [4.941, 0.147, 20.963], [10.686, 3.45, 23.119], [13.035, 7.427, 23.141], [6.095, 3.442, 23.11], [8.397, 7.445, 23.113], [10.721, 6.134, 23.146], [8.413, 2.148, 23.153], [6.097, 6.154, 23.164], [3.764, 2.152, 23.093], [6.119, 0.732, 23.094], [8.392, 4.738, 23.144], [1.463, 0.738, 23.154], [3.773, 4.746, 23.152]]}}], "notes_on_the_results": {"notes": ["the chemical potentials given are in the middle of the range that the two crystals allow; the search could add or remove atoms at those, as if from a reservoir, and the interface energy includes what that gained; had the two crystals been their only source, with pure elements left over, the same cells would give about 2.5 J/m², or less if those elements reacted in turn"]}, "run_times": ["structure search with the learned potential PET-MAD, 3 runs (188 to 257 atoms): 1,266 to 1,609 s each on 16 vCPUs (AMD EPYC).", "r²SCAN relaxation in our DFT code, 2 runs (197 to 257 atoms): 118 to 482 s each on 16 vCPUs (AMD EPYC, Intel Xeon).", "r²SCAN single point in our DFT code (197 atoms): 1,134 s on 16 vCPUs (Intel Xeon).", "r²SCAN single point in our DFT code (257 atoms): 266 s on 16 vCPUs (AMD EPYC)."]}